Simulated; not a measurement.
{"formula": "TiMnRh4Zn2", "space_group": "P4/mmm", "property": "magnetocrystalline anisotropy and orbital moments", "method": {"name": "r²SCAN with spin–orbit coupling, in the projected form, by second variation, summed by tetrahedra", "program": "dft", "known_error": "On 20 ferromagnetic metals in our tests, given their measured structures and orders, it had the measured easy direction for 16 and the anisotropy constant within a factor of two for 10, but another order can reverse its sign. r²SCAN has no unique form for spins that can tilt. On 60 random magnets with small cells, in the DFT code but with smearing, older PAW data and coarser k-meshes, the spin–orbit part in its multicollinear form, which we trust less, differed from the projected form's by a median of 21%, and had the other sign for 6. In the projected form, second variation came within 10% of self-consistent runs for 56 of the 58 of those that had both."}, "notes": ["In the calculated order, spins are opposed in half of the Mn–Mn pairs at 4.26 Å and in all at 6.03 Å. The real crystal's pattern can be another.", "The anisotropy is for 0 K, and includes the dipolar energy. We haven't tested the orbital moments against measurements.", "The remaining notes are on the crystal's structure and ground state.", "r²SCAN can give a metal moments that are too large, or that the real one lacks, and can choose the wrong order."], "structure": {"cell": {"a": 4.259, "c": 6.032}, "sites": [["Ti", "1a", 0, 0, 0], ["Mn", "1d", 0.5, 0.5, 0.5], ["Rh", "4i", 0, 0.5, 0.2497], ["Zn", "1b", 0, 0, 0.5], ["Zn", "1c", 0.5, 0.5, 0]], "relaxed_in": "r²SCAN", "starting_structure": "a calculated one from the Open Quantum Materials Database"}, "values": {"anisotropy_constant_MJ_per_m3": 0.85, "anisotropy_energy_meV_per_magnetic_atom": 0.58, "easy_axis": "b", "hard_axis": "c", "direction_is_clear_of_the_k_point_error": true, "orbital_moments_μB": {"spins along b": {"Mn": 0.026, "Rh": -0.013}, "spins along a": {"Mn": 0.027, "Rh": 0.001}}}, "ground_state": {"method": "r²SCAN", "program": "dft", "energy_above_hull_meV_per_atom": 0, "magnetic_order": "antiferromagnetic"}, "notes_on_the_results": {"notes": ["Spin–orbit coupling is added to the collinear state by second variation. In r²SCAN the spin moments within atomic spheres are Mn ±3.82; Rh ±0.08 and 0.00 μB.", "The easiest direction is b. Spins along a cost 0.58 meV per magnetic atom more, and along c, the hardest, 0.82. The barrier between the first two is K = 0.85 MJ/m³, to within about 0.08 from the k-points and how they are summed. The order has less symmetry than the crystal, and this is for the domain whose spins are reversed by the shortest step along b and kept by that along a.", "In meV per magnetic atom, the energy along a less that along b is made of +0.57 from spin–orbit coupling in second variation with smearing, +0.07 from removing the smearing and −0.06 from the dipolar fields between the atoms (without a sample's shape). Half the change in each element's spin–orbit energy is Ti +0.01, Mn −0.01, Rh +0.54, Zn +0.01. That splits what two elements cause together equally between them, and would add up to the first part if second order were exact.", "Orbital moments are means over a site's atoms, projected on orthogonalised (Löwdin) atomic orbitals, in second variation, and positive where parallel to the atom's spin.", "The dipolar part is summed over the spin density of the run without spin–orbit coupling. It leaves out each atom's field on itself, taking an atom to be all the points that lie nearest to it.", "In its projected form, r²SCAN sees the spin density only along the direction that is being tested, so a tilt of the spins away from that direction has no exchange field.", "The finest k-mesh has 1,800 points. The directions' energies are summed on it by tetrahedra, which have no smearing but converge more slowly with the k-mesh. The density, the spin and orbital moments and the elements' shares have a Gaussian smearing of 0.1 eV. The PAW data and the cutoff, of 528 eV, are the defaults of the DFT code."]}, "run_times": {"this_property": ["r²SCAN single point (16 atoms, 225 k-points, spin-polarised): 67 s on 8 vCPUs (Intel Xeon).", "NumPy and SciPy, dipolar sum over the spin density: 22 s on 8 vCPUs (Intel Xeon).", "r²SCAN single point with force-theorem magnetic anisotropy, continued from the converged state (16 atoms, 225 k-points, 1,800-point k-mesh for the non-self-consistent bands, spin-polarised): 8.3 min on 8 vCPUs (Intel Xeon).", "Together these used 78 vCPU-minutes."]}}